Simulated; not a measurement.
{"conductor": "NiSi (MnP type)", "space_group": "Pnma", "grain_boundary": "asymmetric 104° boundary (2 -3 5)/(-1 0 -1)", "guest": "C", "series": ["One C atom in each repeat of the asymmetric 104° boundary (2 -3 5)/(-1 0 -1) of NiSi (MnP type)"], "method_of_the_energies": "Plane-wave PAW DFT in our DFT code, at 0 K, without vibrations or spin–orbit coupling. The periodic cell has 322 atoms, and two boundaries about 15 Å apart, which an inversion makes alike. r²SCAN relaxed its atoms (to 0.015 eV/Å, on a coarser mesh, and without the program's test for saddles) and its third vector. The energies are single points on a mesh of 16 k-points in the whole zone, in a single layer along the normal, with a Gaussian smearing of 0.15 eV extrapolated to none, and with the search for lower electronic states on. Those in PBEsol and RPBE are on r²SCAN's structures, scaled evenly to each method's own bulk volume. The plane waves fade out smoothly around 540 eV in r²SCAN, 510 eV in PBEsol and 510 eV in RPBE. The segregation energy is the cost of moving the guest to the boundary from the perfect crystal, so a negative one favours the boundary. In the perfect crystal the guest is taken as an added atom, and has the lowest of 3 forms that r²SCAN relaxed, in holes that a learned potential proposed. That cell is fixed, and has 144 sites and 74 k-points. Any of the host's formula units that are gained or lost count at the bulk's energy. The clean boundary has the same cutoffs and k-points.", "method_of_the_resistance": "Landauer transmission at zero bias between two semi-infinite perfect crystals, from plane-wave PAW DFT in our DFT code, in r²SCAN, PBEsol and LAK (the meta-GGA of Lebeda, Aschebrock and Kümmel), all on one structure. The junction's potential comes from a slab of 482 atoms, with about 15 Å or more of each crystal, k-points that span 38 Å or more, a Gaussian smearing of 0.1 eV and no search for lower electronic states. Each crystal's potential comes from a bulk run of its own. The plane waves fade out smoothly around 540 eV in r²SCAN, 510 eV in PBEsol and 570 eV in LAK. The conductance per area, G, is averaged over the electrons' energies at 300 K, with the atoms at rest, and is summed over 38 inequivalent k-points in r²SCAN, on a fixed mesh of 12×6. With G₁ and G₂ the perfect crystals' ballistic conductances, the specific resistance is 1/G − (1/G₁ + 1/G₂)/2, a formula that takes the arriving electrons' directions to be randomised. 1 fΩ m² is 10⁻¹⁵ Ω m². The junction is one boundary of the periodic cell, cut midway to the next on each side, and not relaxed again. The program's second, refined self-consistent run was left out.", "structure_found_by": "The clean boundary is the lowest that r²SCAN relaxed after a search on learned potentials. The learned potential PET-MAD relaxed one C atom in each of 259 of the boundary's holes, which gave 147 unlike sites that lie within 4 Å of its plane and beside a disturbed atom. This series takes that potential's three lowest, and others spread evenly over its ranks. This one was number 18 from the lowest, and r²SCAN relaxed it, with no annealing. The guests repeat with the cell.", "tests": "For three lone O and C atoms at such boundaries in Ru and Cu, finer meshes at the boundary changed the segregation energy by at most 0.025 eV (2.5%). A finer sum over k-points, with 15 Å of each crystal in place of 11, changed the added resistance by at most 3% of itself. Thicker grains weren't tested with a guest. Without one, grains about 1.7 times as thick changed the resistance by 7% in MoSi2, by 4% in Cu and by under 2% in seven other conductors. On 15 ordered grain boundaries in 11 conductors, 25 Å of each crystal in the slab changed the resistance by at most 0.5%. As a second code, SIESTA with TBtrans repeated 21 of our smaller general boundaries and faults in PBEsol, on the same structures and by the same formula. Of those, 9 had guests, and all were drawn at random. Our DFT code's whole resistance differed from SIESTA's by a median 0.9%, and by at most 19%.", "lab_check": "We found no usable measurement of what a known amount of an impurity adds to a boundary's resistance. On elemental metals' clean boundaries this method missed its lab check, as in earlier studies, since real polycrystals resisted up to several times as much. These energies haven't been compared with measurements.", "geometry": {"chosen": "At random, from the boundaries with unlike planes on the two sides that fit a small periodic cell, are turned by over 15° and lie over 10° from a symmetric one. It stands for a general boundary, but isn't a draw from a real film's.", "lower grain": {"plane": "(2 -3 5)", "along_x": "[1 -1 -1]"}, "upper grain": {"plane": "(-1 0 -1)", "along_x": "[1 -1 -1]"}, "disorientation_deg": 104, "that_smallest_equivalent_rotation's_axis_from_the_boundary's_normal_deg": 90, "largest_strain_of_either_grain_in_the_plane_percent": 0.02, "r²SCAN_lattice_constants_A": [5.111, 3.345, 5.569]}, "doubts": ["Some of these results are doubtful; see the notes after them."], "guests_per_nm2": 0.79, "segregation_energy_eV": {"r²SCAN": -0.91, "PBEsol": -0.79, "RPBE": -0.86}, "resistance": {"r²SCAN": {"specific_resistance_fOhm_m2": 2.04, "conductance_per_fOhm_m2": 0.2699, "perfect_crystal's_ballistic_conductance_per_fOhm_m2": {"lower grain": 0.578, "upper grain": 0.624}, "percent_of_channels_reflected": {"lower grain": 53.3, "upper grain": 56.7}, "percent_that_must_reflect_for_want_of_a_channel_at_the_same_wavevector_of_this_cell": {"lower grain": 2.0, "upper grain": 9.0}, "change_in_the_resistance_on_every_other_k_point_percent": -1.8}, "PBEsol": {"specific_resistance_fOhm_m2": 1.95, "conductance_per_fOhm_m2": 0.2779, "perfect_crystal's_ballistic_conductance_per_fOhm_m2": {"lower grain": 0.584, "upper grain": 0.632}, "percent_of_channels_reflected": {"lower grain": 52.4, "upper grain": 56.0}, "percent_that_must_reflect_for_want_of_a_channel_at_the_same_wavevector_of_this_cell": {"lower grain": 2.0, "upper grain": 10.0}, "change_in_the_resistance_on_every_other_k_point_percent": -1.3}, "LAK": {"specific_resistance_fOhm_m2": 2.12, "conductance_per_fOhm_m2": 0.2634, "perfect_crystal's_ballistic_conductance_per_fOhm_m2": {"lower grain": 0.574, "upper grain": 0.617}, "percent_of_channels_reflected": {"lower grain": 54.1, "upper grain": 57.3}, "percent_that_must_reflect_for_want_of_a_channel_at_the_same_wavevector_of_this_cell": {"lower grain": 2.0, "upper grain": 9.0}, "change_in_the_resistance_on_every_other_k_point_percent": -1.1}}, "its_range_across_methods_as_percent_of_their_mean": 8.1, "resistivity_that_one_such_boundary_across_a_line_every_10_nm_would_add_uOhm_cm": {"r²SCAN": 20.4, "PBEsol": 19.5, "LAK": 21.2}, "the_clean_boundary": {"r²SCAN_energy_J_m2": 0.93, "specific_resistance_fOhm_m2": {"r²SCAN": 1.94, "PBEsol": 1.85, "LAK": 2.01}}, "added_resistance": {"fOhm_m2": {"r²SCAN": 0.1, "PBEsol": 0.1, "LAK": 0.11}, "as_percent_of_the_clean": {"r²SCAN": 5.2, "PBEsol": 5.5, "LAK": 5.3}, "agreement": "Every method has the resistance rise.", "fOhm_m2_on_every_other_k_point": {"r²SCAN": 0.09, "PBEsol": 0.08, "LAK": 0.1}}, "the_boundary": {"about": "In r²SCAN, against the perfect crystal with as many atoms. An atom is disturbed if its dozen or so nearest neighbours lie, as a root mean square, over 0.23 Å from their places on either side, where one of the wrong element counts as missing. Those counts, the distances and the holes are of the host's atoms alone. A guest's neighbours reach to 1.25 times its shortest bond to another element, allowing for the atoms' sizes.", "guests": [{"height_over_the_boundary's_plane_A": -0.9, "neighbours_A": [["Si", 1.87], ["Si", 1.89], ["Si", 1.93], ["Ni", 1.94], ["Ni", 1.94]], "Voronoi_volume_A3": 9.0, "Bader_charge_e": -2.41}], "the_guest_in_the_bulk": {"sort": "an added atom", "neighbours_A": [["Si", 1.82], ["Si", 1.9], ["Ni", 1.9], ["Ni", 1.93], ["Ni", 2.0], ["Si", 2.22]], "Voronoi_volume_A3": 8.2, "Bader_charge_e": -2.14}, "farthest_that_a_host_atom_moved_A": 0.76, "with_the_guests": {"repeat's_area_A2": 126.4, "excess_volume_A3_per_A2": 0.25, "disturbed_atoms_per_nm2": 48.3, "thickness_of_their_layer_A": 6.8, "change_in_pairs_within_2.52_A_per_nm2": {"Si–Si": 2.4, "Si–Ni": -17.4, "Ni–Ni": 10.3}, "shortest_distances_A": {"Si–Si": {"here": 2.35, "in_the_bulk": 2.65}, "Si–Ni": {"here": 2.16, "in_the_bulk": 2.26}, "Ni–Ni": {"here": 2.41, "in_the_bulk": 2.64}}, "roomiest_hole's_distance_to_its_atoms_A": {"here": 2.11, "in_the_bulk": 1.93}}, "clean": {"repeat's_area_A2": 126.4, "excess_volume_A3_per_A2": 0.2, "disturbed_atoms_per_nm2": 48.3, "thickness_of_their_layer_A": 6.7, "change_in_pairs_within_2.52_A_per_nm2": {"Si–Si": 1.6, "Si–Ni": -14.2, "Ni–Ni": 7.9}, "shortest_distances_A": {"Si–Si": {"here": 2.36, "in_the_bulk": 2.65}, "Si–Ni": {"here": 2.2, "in_the_bulk": 2.26}, "Ni–Ni": {"here": 2.42, "in_the_bulk": 2.64}}, "roomiest_hole's_distance_to_its_atoms_A": {"here": 2.14, "in_the_bulk": 1.93}}}, "structure": {"repeat_in_the_plane_A": [[8.2657, 0.0, 0.0], [-1.4951, 15.2944, 0.0]], "lower_crystal": {"fills_the_heights_below_A": -0.118, "vectors_A": [[8.2657, 0.0, 0.0], [-1.4951, 15.2944, 0.0], [-1.8056, -5.7854, 0.753]], "atoms_A": [["Ni", 1.234, 1.689, 2.041], ["Ni", 3.964, 3.693, -0.242], ["Ni", 5.085, 5.758, 0.972], ["Ni", 2.355, 3.754, 3.254], ["Si", 4.046, 1.32, 0.018], ["Si", 1.943, 3.712, 0.986], ["Si", 2.272, 6.127, 2.994], ["Si", 4.376, 3.735, 2.026]]}, "atoms_between_A": [["Si", 4.007, 1.325, -0.023], ["Si", 2.764, 13.97, 0.023], ["Si", 3.797, 9.489, 0.296], ["Ni", 6.931, 11.557, 0.323], ["Ni", 2.856, 11.602, 0.354], ["Si", 1.23, 0.003, 0.505], ["Ni", 0.694, 13.209, 0.614], ["Ni", 4.879, 13.273, 0.63], ["Si", 0.904, 8.217, 0.795], ["Si", 1.889, 3.712, 0.856], ["Si", 0.796, 10.842, 0.87], ["Ni", 5.043, 5.773, 0.885], ["Ni", 0.952, 5.833, 0.904], ["Ni", 7.116, 7.432, 1.257], ["Ni", 3.02, 7.486, 1.273], ["Si", 6.21, 9.552, 1.372], ["Si", 7.333, 2.389, 1.394], ["Si", 7.151, 5.037, 1.395], ["Ni", 1.785, 15.262, 1.724], ["Ni", 7.463, 0.037, 1.759], ["Si", 6.925, 13.236, 1.838], ["Si", 4.298, 3.713, 1.903], ["Ni", 5.277, 1.625, 1.952], ["Ni", 1.194, 1.701, 1.968], ["Si", 4.089, 11.938, 2.354], ["Si", 3.915, 14.579, 2.354], ["Si", 5.1, 7.441, 2.455], ["Ni", 0.003, 9.51, 2.57], ["Ni", 4.189, 9.556, 2.589], ["Ni", 2.024, 11.164, 2.893], ["Si", 1.065, 13.287, 2.909], ["Ni", 6.196, 11.211, 2.919], ["Si", 2.173, 6.165, 2.933], ["Ni", 6.349, 3.696, 3.088], ["Ni", 2.268, 3.786, 3.108], ["Si", 2.147, 8.813, 3.134], ["Si", 3.217, 1.658, 3.189], ["Ni", 0.112, 5.388, 3.379], ["Ni", 4.305, 5.418, 3.383], ["Si", -0.746, 7.53, 3.562], ["Si", 0.229, 3.019, 3.677], ["Si", 0.445, 0.362, 3.747], ["Ni", 3.113, 13.251, 4.047], ["Ni", -0.973, 13.295, 4.099], ["Si", -0.005, 11.188, 4.105], ["Si", 5.678, 1.672, 4.224], ["Ni", 5.126, 14.876, 4.463], ["Ni", 1.031, 14.941, 4.483], ["Si", 6.335, 5.392, 4.544], ["Si", 5.209, 12.522, 4.667], ["Si", 5.421, 9.92, 4.678], ["Ni", 5.518, 7.543, 4.717], ["Ni", 1.317, 7.457, 4.742], ["Si", 3.481, 4.081, 5.102], ["Si", 3.436, 6.733, 5.103], ["Ni", -0.737, 9.168, 5.19], ["Si", 2.416, 11.186, 5.191], ["Ni", 3.393, 9.074, 5.273], ["Ni", 7.738, 1.708, 5.359], ["Ni", 3.645, 1.721, 5.402], ["Si", 0.384, 5.395, 5.667], ["Si", 3.06, 14.877, 5.677], ["Ni", 5.595, 3.385, 5.694], ["Ni", 1.43, 3.343, 5.743], ["Si", 0.272, 13.512, 6.126], ["Si", 1.589, 1.088, 6.153], ["Ni", 0.295, 11.194, 6.369], ["Ni", 4.457, 11.176, 6.39], ["Si", 1.373, 9.136, 6.473], ["Ni", 6.447, 12.869, 6.568], ["Ni", 2.467, 5.449, 6.706], ["Si", 5.885, 15.209, 6.713], ["Ni", 6.568, 5.51, 6.766], ["Si", 6.77, 7.835, 6.886], ["Si", 7.594, 3.339, 6.924], ["Ni", 2.226, 12.586, 6.937], ["Ni", 4.619, 7.138, 7.007], ["Si", 6.528, 10.451, 7.098], ["Ni", 0.651, 7.094, 7.128], ["Si", 4.705, 1.989, 7.34], ["C", 3.19, 14.196, 7.411], ["Si", 4.507, 4.621, 7.417], ["Si", 4.102, 9.33, 7.786], ["Si", 4.606, 12.993, 7.929], ["Si", 1.932, 3.718, 8.129], ["Si", 1.455, 0.216, 8.332], ["Si", 2.88, 6.932, 8.339], ["Ni", 5.776, 0.177, 8.392], ["Si", 1.248, 11.074, 8.468], ["Ni", 6.386, 14.261, 8.697], ["Ni", -0.803, 11.811, 8.8], ["Ni", 3.422, 11.331, 8.831], ["Si", 2.005, 14.482, 8.862], ["Ni", 6.145, 8.861, 8.87], ["Si", 7.233, 5.171, 8.871], ["Ni", 2.082, 8.997, 8.886], ["Si", 0.006, 7.983, 9.038], ["Ni", -0.095, 3.179, 9.102], ["Ni", 3.915, 3.101, 9.11], ["Ni", 5.162, 5.986, 9.136], ["Ni", 1.095, 5.752, 9.166], ["Si", 6.219, 2.108, 9.242], ["Ni", 1.469, 12.68, 10.235], ["Ni", 5.446, 12.68, 10.259], ["Ni", 0.354, 0.756, 10.291], ["Ni", 0.195, 9.864, 10.346], ["Ni", 4.481, 0.79, 10.366], ["Si", -0.586, 13.6, 10.38], ["Ni", 4.287, 9.696, 10.421], ["Si", 2.441, 1.682, 10.427], ["Si", 6.355, 10.631, 10.457], ["Ni", 5.983, 3.939, 10.512], ["Ni", 1.824, 3.854, 10.536], ["Ni", 7.2, 6.746, 10.561], ["Ni", 3.021, 6.88, 10.566], ["Si", 5.034, 15.007, 10.688], ["Si", 3.893, 4.786, 10.701], ["Si", 5.158, 7.663, 10.706], ["Si", 3.48, 11.875, 11.058], ["Si", 2.203, 8.971, 11.193], ["Si", -0.263, 2.857, 11.321], ["Si", 0.999, 5.932, 11.373], ["Si", 2.474, 14.264, 11.643], ["Si", 5.423, 2.164, 11.881], ["Si", 1.158, 11.204, 11.953], ["Si", -0.129, 8.235, 12.014], ["Si", 6.888, 5.163, 12.133], ["Si", 1.208, 0.245, 12.377], ["Si", 6.493, 12.455, 12.386], ["Ni", 0.375, 13.363, 12.534], ["Ni", 4.477, 13.463, 12.544], ["Si", 5.243, 9.438, 12.559], ["Si", 2.684, 3.341, 12.596], ["Ni", 3.332, 1.129, 12.596], ["Ni", 7.377, 1.066, 12.612], ["Si", 3.981, 6.455, 12.686], ["Ni", -0.918, 10.33, 12.695], ["Ni", 3.183, 10.32, 12.784], ["Ni", 4.777, 4.285, 12.808], ["Ni", 6.105, 7.319, 12.844], ["Ni", 1.912, 7.393, 12.875], ["Ni", 0.624, 4.272, 12.896], ["Ni", 6.653, 14.238, 13.974], ["Ni", 2.477, 14.265, 13.989], ["Ni", 1.288, 2.017, 14.018], ["Ni", 5.36, 2.075, 14.116], ["Ni", 5.356, 11.209, 14.119], ["Si", 4.589, 15.174, 14.188], ["Ni", 2.706, 5.184, 14.195], ["Ni", 1.17, 11.245, 14.205], ["Si", 7.479, 2.934, 14.227], ["Si", 3.305, 12.142, 14.238], ["Ni", 4.062, 8.236, 14.239], ["Ni", -0.122, 8.242, 14.294], ["Ni", 6.77, 5.18, 14.324], ["Si", 0.636, 6.08, 14.431], ["Si", 2.003, 9.122, 14.482], ["Si", 0.412, 13.377, 14.816], ["Si", 3.296, 1.113, 14.845], ["Si", -0.884, 10.352, 14.986], ["Si", 4.703, 4.253, 15.051], ["Si", 6.083, 7.341, 15.101]], "upper_crystal": {"fills_the_heights_above_A": 15.315, "vectors_A": [[-1.3541, -3.0589, 0.0], [6.9116, -3.0589, 0.0], [-3.16, 1.3985, 3.7652]], "atoms_A": [["Ni", -1.316, 17.854, 16.457], ["Ni", 1.414, 14.816, 16.515], ["Ni", 2.536, 14.32, 14.172], ["Ni", -0.194, 17.357, 14.114], ["Si", 1.497, 16.609, 18.093], ["Si", -0.606, 15.711, 15.674], ["Si", -0.276, 15.565, 12.536], ["Si", 1.826, 16.463, 14.955]]}}, "notes_on_the_results": {"doubts": ["Atoms in the middle between the two boundaries lie up to 0.2 Å from the crystal's sites, so the junction is strained where it meets the perfect crystals, and a longer cell may give other values.", "In r²SCAN, PBEsol and LAK: a crystal's potential in the slab strays from its bulk's by over 0.15 eV somewhere, so the slab may be too short."]}, "run_times": ["relaxations of the guest in the boundary's holes, on the learned potential PET-MAD (322 atoms): 1,772 s on 32 vCPUs (AMD EPYC).", "r²SCAN relaxation of the boundary with its guest, in our DFT code (322 atoms): 418 s on 16 vCPUs (Intel Xeon).", "r²SCAN single points of the grains' perfect crystals, in our DFT code (8 atoms): 9 s on one H200.", "r²SCAN relaxation of the clean boundary, in our DFT code (320 atoms): 12 s on one H200.", "relaxations of the guest in the perfect crystal's holes, on the learned potential PET-MAD (145 atoms): 252 s on 32 vCPUs (AMD EPYC).", "r²SCAN relaxation of the guest in the perfect crystal, in our DFT code, 3 runs (145 atoms): 12 to 14 s each on one H100.", "r²SCAN single point of the perfect supercell, in our DFT code, 2 runs (144 atoms): 12 to 39 s each on one H200.", "r²SCAN single point of the guest in the perfect crystal, in our DFT code (145 atoms): 65 s on one H100.", "PBEsol relaxation of the bulk, in our DFT code (8 atoms): 23 s on 16 vCPUs (AMD EPYC).", "PBEsol single point of the guest in the perfect crystal, in our DFT code (145 atoms): 40 s on one H100.", "PBEsol single point of the perfect supercell, in our DFT code (144 atoms): 33 s on one H200.", "RPBE relaxation of the bulk, in our DFT code (8 atoms): 23 s on 16 vCPUs (AMD EPYC).", "RPBE single point of the guest in the perfect crystal, in our DFT code (145 atoms): 43 s on one H100.", "RPBE single point of the perfect supercell, in our DFT code (144 atoms): 41 s on one H200.", "r²SCAN single point of the bicrystal with its guests, in our DFT code (322 atoms): 3,446 s on 32 vCPUs (AMD EPYC 9755).", "r²SCAN single points of the grains' perfect crystals, in our DFT code (8 atoms): 22 s on one H100.", "PBEsol single point of the bicrystal with its guests, in our DFT code (322 atoms): 688 s on 32 vCPUs (AMD EPYC).", "PBEsol single points of the grains' perfect crystals, in our DFT code (8 atoms): 15 s on one H100.", "RPBE single point of the bicrystal with its guests, in our DFT code (322 atoms): 1,025 s on 32 vCPUs (Intel Xeon).", "RPBE single points of the grains' perfect crystals, in our DFT code (8 atoms): 19 s on one H100.", "r²SCAN single point of the bicrystal, in our DFT code (320 atoms): 73 s on one H100.", "PBEsol single point of the bicrystal, in our DFT code (320 atoms): 36 s on one H100.", "RPBE single point of the bicrystal, in our DFT code (320 atoms): 36 s on one H100.", "r²SCAN transmission in our DFT code, 2 runs (481 to 482 atoms): 273 to 349 s each on one H100.", "PBEsol transmission in our DFT code, 2 runs (481 to 482 atoms): 293 to 308 s each on one H100.", "LAK transmission in our DFT code, 2 runs (481 to 482 atoms): 511 to 514 s each on one H100.", "r²SCAN relaxation of the boundary with its guests taken out again, in our DFT code (320 atoms): 336 s on 16 vCPUs (AMD EPYC)."]}